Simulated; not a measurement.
{"material": "amorphous As₄₁Ge₂₂S₃₇", "nominal_atomic_percent": {"As": 41.0, "Ge": 22.0, "S": 37.0}, "how_its_cells_were_made": "A learned potential (a NEP) cooled 6 melts of about 100 atoms (starting temperature 1200 K) at 0.7 K/ps, under 0.3 GPa, and another, PET-MAD, annealed them. VASP, in r²SCAN+rVV10 without spin, then relaxed each glass's atoms and volume at 0 K. The melts were cooled under a load, which was chosen to bring six trial glasses near their measured densities. So fast a quench leaves more disorder than a real glass has, and the composition may really crystallise or unmix.", "cells": 6, "density": {"method": "The volume that VASP's r²SCAN+rVV10 gave after the learned potential's quench.", "known_error": "It was about 4% under the measured density in 32 chalcogenide glasses and films.", "g_per_cm3": 3.78}, "thermal_conductivity": {"method": "Calculated by the harmonic theory of Allen and Feldman, in r²SCAN+rVV10 without spin, by our plane-wave PAW DFT code. That relaxed each cell's atoms again at its volume, to 0.003 eV/Å, and found its force constants by perturbation theory, at 300 eV and Γ. They were interpolated to 4×4×4 wavevectors, with the long-ranged forces of the Born charges. Those forces are left out in cell 2, where the filled and empty levels at that k-point, which may be a defect's, lie within 0.5 eV, and the levels there are smeared by 0.05 eV. A mode's diffusivity sums its couplings to the others by the heat flux, and we gave that sum's delta function a Gaussian's standard deviation of 0.55 to 0.57 meV, which is four spacings of the lower half of the modes. The modes have Bose–Einstein statistics, and the structure is frozen at every temperature. Anharmonicity, the long free paths of sound waves, any electrons' heat and a film's interfaces are left out.", "known_error": "It usually reads low, and it failed its check on changes. For about 35 chalcogenide glasses and films at room temperature, it gave a median of about 0.75 of the measured value, and 0.6 to 1.15 for eight in ten. Most bulk selenides read about 0.7, as did Ge₂Sb₂Te₅, the best-measured film, while one laboratory's films and two Te-rich glasses mostly read high. It followed the changes among bulk Ge–Ga–Se glasses, but among like tellurides it did worse than assuming none. Other temperatures are unchecked, and many such glasses soften or crystallise below 600 K.", "numerical_tests": "In tests on about ten chalcogenide cells, another k-point moved the value at 300 K by up to 4%, and the recommended 500 eV by about 1% at most. Leaving out the Born charges' forces lowered it by 2 to 6%. VASP's force constants, with our own sum, gave 7% more in one cell. Twice the atoms moved GeSe₂'s by −1 ± 3%.", "at_300_k_w_per_m_k": 0.185, "its_standard_error_over_the_cells": 0.006, "by_cell_at_300_k_w_per_m_k": {"1": 0.197, "2": 0.19, "3": 0.198, "4": 0.165, "5": 0.195, "6": 0.165}, "thermal_diffusivity_at_300_k_mm2_per_s": 0.125, "by_temperature_w_per_m_k": {"100 K": 0.158, "150 K": 0.172, "200 K": 0.179, "250 K": 0.183, "300 K": 0.185, "400 K": 0.187, "500 K": 0.188, "600 K": 0.189}}, "minimum_thermal_conductivity": {"method": "Cahill and Pohl's formula, for comparison, with the speeds of sound from Voigt's averages of VASP's r²SCAN+rVV10 elastic constants. For those a learned potential proposed how the ions follow a strain.", "known_error": "It reads high. For about 35 chalcogenides, the value at 300 K was a median 1.3 times the measured one, and 1.1 to 2.1 for eight in ten. Such cells' Young's moduli average about 14% under the measured ones, so the speeds are probably a little low.", "longitudinal_and_transverse_speeds_km_per_s": [2.89, 1.63], "at_300_k_w_per_m_k": 0.38, "at_high_temperature_w_per_m_k": 0.39}, "thermodynamics": {"method": "Our harmonic sums over the same r²SCAN+rVV10 modes of our DFT code, at constant volume.", "known_error": "They weren't checked against measurements. They leave out anharmonicity, expansion, the glass transition and the configurational entropy.", "heat_capacity_j_per_g_k": {"100 K": 0.245, "150 K": 0.315, "200 K": 0.353, "250 K": 0.376, "300 K": 0.39, "400 K": 0.405, "500 K": 0.412, "600 K": 0.416}, "vibrational_entropy_at_300_k_j_per_k_and_mole_of_atoms": 33.7, "zero_point_energy_mev_per_atom": 35.7}, "vibrations": {"method": "Our sums over the same harmonic r²SCAN+rVV10 modes and Allen–Feldman diffusivities of our DFT code, with the cells pooled. A participation ratio is 1 where all atoms share a mode's energy equally.", "known_error": "They weren't checked against measurements. In four cells of various glasses, VASP's wavenumbers agreed within about 5 cm⁻¹ (root mean square). So small a cell describes the lowest band poorly, and overstates a localised mode's participation ratio.", "columns": ["per cent of the modes", "their mean diffusivity in mm²/s", "per cent of the conductivity at 300 K", "their mean participation ratio at Γ", "per cent of the infrared intensity at Γ, by the Born charges of cells 1, 3, 4, 5 and 6"], "by_wavenumber_per_cm": {"0 to 50": [8.4, 0.422, 31.0, 0.45, 1.0], "50 to 100": [17.5, 0.23, 34.9, 0.48, 3.1], "100 to 150": [18.4, 0.134, 20.9, 0.41, 6.9], "150 to 200": [11.2, 0.056, 5.1, 0.24, 7.3], "200 to 250": [15.4, 0.023, 2.8, 0.14, 5.5], "250 to 300": [6.3, 0.016, 0.8, 0.08, 7.7], "300 to 350": [8.7, 0.026, 1.6, 0.09, 28.7], "350 to 400": [11.3, 0.035, 2.6, 0.11, 32.9], "400 to 450": [2.7, 0.014, 0.2, 0.06, 6.7], "450 to 500": [0.1, 0.001, 0.0, 0.02, 0.3]}}, "dielectric_response": {"method": "Perturbation theory in r²SCAN+rVV10 by our DFT code, on one shifted k-point, with the ions' part from the harmonic modes at Γ. One soft mode can dominate that part in a cell, so these are medians over cells 1, 3, 4, 5 and 6.", "known_error": "These weren't checked against measurements, and defect levels in a quenched cell's gap can inflate them. In 99 chalcogenide cells the electronic constant was a median 6% above that of a method in VASP, and the static one 9%. In cells 1, 3, 5 and 6, the program warned that the k-points may be too few for this response.", "electronic_dielectric_constant": 8.69, "static_dielectric_constant": 12.4, "mean_born_charges_e": {"As": 0.23, "Ge": 2.38, "S": -1.66}}, "run_times": ["r²SCAN+rVV10 relaxation, perturbation theory with a field and Allen–Feldman sums in our DFT code, 5 runs (98 to 102 atoms): 678 to 747 s each on 16 vCPUs (AMD EPYC).", "r²SCAN+rVV10 relaxation, perturbation theory and Allen–Feldman sums in our DFT code (102 atoms): 632 s on 16 vCPUs (AMD EPYC)."]}